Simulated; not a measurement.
{"material": "amorphous SiO₂/largely crystalline HfO₂ with an oxide layer of 50% Dy and 50% Mg", "family": "dipole layers between amorphous silica and largely crystalline hafnia", "design": {"dopant": "Mg", "codopant": "Dy", "share": 50}, "added_cations_1e14_per_cm2": {"Dy": 3.63, "Mg": 3.63}, "method": "Learned potentials made this structure. NEP89 quenched the two films, and PET-MAD relaxed them, and then, with every mass set to 25 u, melted the middle of the stack at 5000 K, held it at 3200 K for 4.5 ps, cooled it to 1400 K in 9 ps and then to 100 K, and relaxed it. r²SCAN in our DFT code at 500 eV (PAW, Γ point, dipole correction) then relaxed it for up to 12 steps, towards 0.12 eV/Å. Atoms tagged 0 stayed where the potentials put them, and those tagged 2 moved as one body. The undoped stacks' and crystalline oxides' values were calculated beforehand in our DFT code, with the same PAW files. A threshold shift is the vacuum step of a blank, which is the same stack with a layer of HfO₂, less this stack's. The learned potential is poor for open 4f shells, so it melted Y in place of Dy, and only the DFT relaxation tells the two apart. There Dy is trivalent, with its 4f electrons held in the core, so their levels are left out of the gap.", "check_against_measurements": "This method missed its check: for six elements, differences between mean shifts were 0.32 V off, where 0.25 was allowed and predicting no change gives 0.44. That supports a large change's direction, and not its size. The other quantities are unchecked. Measured with Dy alone, in other stacks: about −0.25 V from a 1 nm cap, of which an unknown share reached the interface (Van Elshocht et al., Journal of Vacuum Science and Technology B 27, 209, 2009).", "limits": "There is no silicon channel, gate metal or fixed charge, and the layer was put at the interface by hand. The potentials have no explicit long-range electrostatics. PET-MAD's energies favour large dipoles more than r²SCAN's do, so it probably exaggerates differences between layers. The slab's free faces can set its gap. The melt's height is fixed by an assumed volume for each oxide, which the added thickness mostly repeats.", "note": "This is one small glass. Its step scatters from glass to glass by 0.6 to 1.2 V, depending on the layer, so only the mean of many is a prediction. A state's shares are as our DFT code divides it among the atoms, and another division would give other shares.", "caution": "Some of these results are doubtful; see the notes after them.", "zero_of_the_shifts": "The blank only adds HfO₂ to HfO₂, which should shift nothing, yet its vacuum step lies 0.26 ± 0.05 V from that of the stack with no layer, for an unknown cause. So the zero of these shifts is unsure by about that much, and those from the blank were mostly more negative than the measured ones.", "threshold_shift_of_all_cells_V": {"mean": -0.388, "standard_error": 0.078, "cells": 128, "mean_from_the_stack_with_no_layer": -0.124}, "r2SCAN": {"vacuum_step_hafnia_less_silica_eV": -0.477, "slab_gap_eV": 4.477, "highest_filled_state_shares": {"Si": 0.0, "O": 0.95, "Hf": 0.05, "Dy": 0.0, "Mg": 0.0}, "lowest_empty_state_shares": {"Si": 0.15, "O": 0.68, "Hf": 0.08, "Dy": 0.06, "Mg": 0.04}, "threshold_shift_V": -1.139, "largest_force_left_eV_per_angstrom": 0.108, "dopants": {"Dy": {"effective_coordination_number": 4.29, "oxygen_bond_angstrom": 2.2, "share_of_its_oxygens_on_Si": 0.47, "share_of_its_oxygens_on_Hf": 0.53}, "Mg": {"effective_coordination_number": 4.03, "oxygen_bond_angstrom": 2.001, "share_of_its_oxygens_on_Si": 0.24, "share_of_its_oxygens_on_Hf": 0.76}}, "Si_O_Si_bridges": 42, "oxygens_on_one_Si": 12, "O_O_bonds": 0}, "structure_from_the_learned_potentials": {"cell_angstrom": [10.5, 10.5, 29.0], "elements": "Si O Si O O O O O O Si O O O O Si Si O Si O Si O O O O Si O Si Si O O Si O O Si Si Si O O O Si O Si O O O Si Si Si Si O O O O O O O O O O O Si Si O O Si O O Si O O O O Hf O O O O O O O O O O O Hf Hf Hf O Hf O O O O O Hf Hf O O Hf O Hf O O O Hf O O O O Hf Hf O O Hf O O O O Hf Hf O O Hf Hf O O Hf O O Hf O O O Hf Hf O O O Hf O Hf O Hf O O Dy O O Dy Mg O O O Mg Mg Dy Mg O Dy O O O", "tags": "111010101100101011100001100001100000100110101101111001101110001000011100111121222112111212221112212122221211222122212111211211122111122112212222111111111111111111", "positions_angstrom": [[4.338, 9.34, 12.207], [10.233, 0.87, 10.478], [3.33, 0.479, 14.502], [9.895, 1.526, 6.406], [6.416, 2.015, 15.157], [2.95, 8.216, 5.684], [3.795, 8.275, 13.211], [3.954, 6.67, 9.109], [2.657, 0.923, 17.776], [0.47, 10.368, 14.524], [7.539, 0.433, 5.638], [5.524, 9.154, 5.609], [3.827, 9.118, 10.617], [8.316, 4.594, 8.05], [6.915, 8.748, 10.99], [4.426, 3.384, 8.932], [1.428, 7.274, 12.01], [7.242, 4.451, 9.213], [1.424, 2.327, 11.039], [0.412, 2.685, 6.949], [1.203, 8.597, 7.595], [1.874, 0.763, 8.574], [1.94, 2.366, 6.533], [7.311, 5.81, 10.073], [8.209, 6.091, 11.384], [10.326, 4.081, 6.384], [7.068, 9.426, 6.079], [8.041, 10.284, 8.679], [0.317, 2.795, 8.578], [5.993, 8.063, 9.858], [0.052, 1.7, 11.87], [9.375, 7.399, 7.63], [2.1, 6.208, 7.178], [9.219, 7.242, 6.012], [4.06, 9.236, 6.339], [2.875, 1.327, 7.384], [10.274, 8.933, 14.437], [3.12, 4.274, 8.604], [8.546, 5.795, 5.687], [7.902, 3.27, 11.854], [7.85, 7.639, 11.746], [1.636, 7.568, 6.406], [7.89, 4.85, 12.434], [5.764, 4.244, 8.579], [7.74, 3.3, 10.235], [6.419, 3.398, 15.95], [8.265, 1.59, 6.515], [4.464, 8.217, 9.365], [0.605, 6.799, 10.773], [4.284, 2.997, 10.491], [7.72, 9.944, 10.223], [0.289, 7.352, 5.479], [3.415, 0.221, 6.34], [9.796, 5.917, 11.159], [5.991, 9.427, 12.134], [9.588, 9.929, 8.343], [7.813, 4.295, 15.949], [4.116, 0.396, 12.957], [2.053, 9.973, 14.264], [7.849, 1.303, 8.093], [10.303, 8.498, 8.393], [2.657, 5.803, 8.653], [1.534, 5.813, 9.831], [7.112, 9.356, 7.711], [8.732, 4.411, 6.506], [4.313, 8.902, 7.89], [8.168, 8.371, 5.478], [0.884, 1.631, 9.556], [0.183, 0.899, 13.242], [0.061, 8.056, 9.903], [4.19, 2.051, 8.029], [7.878, 3.098, 6.013], [3.06, 4.069, 14.608], [2.995, 2.0, 14.798], [0.698, 6.373, 19.666], [9.303, 6.33, 17.546], [0.734, 4.315, 23.521], [4.298, 0.639, 19.792], [4.235, 4.315, 23.521], [0.735, 9.564, 23.522], [9.487, 1.906, 21.512], [2.634, 6.111, 17.787], [3.356, 6.151, 15.001], [7.735, 9.563, 23.521], [5.131, 6.521, 16.002], [2.718, 2.047, 19.446], [5.831, 7.247, 19.273], [4.236, 9.564, 23.522], [2.587, 7.342, 19.353], [5.986, 9.881, 21.702], [5.984, 1.908, 21.512], [9.486, 9.88, 21.701], [7.513, 8.387, 19.173], [0.883, 0.981, 19.782], [0.837, 4.946, 17.728], [2.484, 8.413, 23.092], [4.232, 7.123, 23.459], [10.3, 6.324, 14.583], [9.486, 3.164, 23.094], [9.768, 3.888, 18.409], [4.236, 5.748, 21.991], [7.737, 4.314, 23.522], [7.738, 7.122, 23.462], [4.237, 1.874, 23.469], [7.856, 4.55, 18.173], [2.485, 4.633, 21.703], [4.191, 6.031, 19.906], [8.02, 9.507, 16.282], [9.486, 4.628, 21.699], [5.986, 3.163, 23.095], [9.486, 8.413, 23.093], [7.601, 0.634, 19.923], [0.735, 7.122, 23.466], [4.237, 0.501, 21.996], [2.48, 7.159, 21.508], [4.45, 3.147, 19.447], [0.736, 1.873, 23.468], [2.052, 3.731, 18.666], [6.085, 1.979, 19.331], [0.719, 0.063, 17.91], [2.487, 1.911, 21.514], [4.068, 3.786, 12.981], [9.323, 7.288, 19.339], [2.485, 3.165, 23.096], [1.173, 4.206, 15.93], [6.897, 2.256, 12.47], [4.101, 9.896, 18.033], [5.987, 4.631, 21.704], [5.986, 7.157, 21.51], [8.06, 10.11, 18.212], [7.74, 5.958, 19.786], [0.417, 0.537, 15.961], [5.892, 5.739, 17.844], [7.737, 0.498, 21.994], [0.735, 5.75, 21.992], [2.157, 8.962, 18.19], [5.06, 4.328, 15.702], [7.735, 1.872, 23.464], [0.737, 0.501, 21.995], [7.609, 3.26, 19.683], [7.738, 5.748, 21.992], [9.489, 7.156, 21.51], [5.985, 8.414, 23.092], [2.486, 9.885, 21.705], [1.533, 4.27, 13.235], [8.786, 7.526, 15.542], [6.054, 0.326, 17.752], [9.414, 1.037, 18.033], [10.172, 4.31, 14.316], [2.682, 3.843, 11.611], [6.414, 3.066, 17.564], [4.191, 10.259, 15.687], [4.29, 8.556, 19.619], [9.388, 2.267, 19.57], [3.985, 4.718, 18.474], [1.818, 7.542, 14.017], [5.022, 2.296, 12.237], [9.925, 9.014, 18.483], [6.328, 10.451, 15.417], [6.674, 7.183, 15.083], [5.042, 8.121, 17.304], [9.499, 2.892, 12.224]]}, "structure_after_r2SCAN": {"cell_angstrom": [10.5, 10.5, 29.0], "elements": "Si O Si O O O O O O Si O O O O Si Si O Si O Si O O O O Si O Si Si O O Si O O Si Si Si O O O Si O Si O O O Si Si Si Si O O O O O O O O O O O Si Si O O Si O O Si O O O O Hf O O O O O O O O O O O Hf Hf Hf O Hf O O O O O Hf Hf O O Hf O Hf O O O Hf O O O O Hf Hf O O Hf O O O O Hf Hf O O Hf Hf O O Hf O O Hf O O O Hf Hf O O O Hf O Hf O Hf O O Dy O O Dy Mg O O O Mg Mg Dy Mg O Dy O O O", "tags": "111010101100101011100001100001100000100110101101111001101110001000011100111121222112111212221112212122221211222122212111211211122111122112212222111111111111111111", "positions_angstrom": [[4.336, 9.329, 12.177], [10.151, 0.903, 10.387], [3.213, 0.497, 14.332], [9.895, 1.526, 6.406], [6.165, 2.017, 14.857], [2.95, 8.216, 5.684], [3.823, 8.281, 13.214], [3.954, 6.67, 9.109], [2.562, 0.989, 17.496], [0.384, 10.343, 14.33], [7.539, 0.433, 5.638], [5.524, 9.154, 5.609], [3.825, 9.109, 10.598], [8.316, 4.594, 8.05], [6.917, 8.751, 10.986], [4.426, 3.384, 8.932], [1.501, 7.238, 11.919], [7.233, 4.474, 9.196], [1.415, 2.273, 10.993], [0.412, 2.685, 6.949], [1.203, 8.597, 7.595], [1.874, 0.763, 8.574], [1.94, 2.366, 6.533], [7.311, 5.84, 10.04], [8.198, 6.098, 11.36], [10.326, 4.081, 6.384], [7.068, 9.426, 6.079], [8.041, 10.284, 8.679], [0.317, 2.795, 8.578], [5.994, 8.066, 9.856], [-0.006, 1.72, 11.772], [9.375, 7.399, 7.63], [2.1, 6.208, 7.178], [9.219, 7.242, 6.012], [4.06, 9.236, 6.339], [2.875, 1.327, 7.384], [10.211, 8.907, 14.258], [3.12, 4.274, 8.604], [8.546, 5.795, 5.687], [7.886, 3.277, 11.792], [7.861, 7.647, 11.735], [1.636, 7.568, 6.406], [7.854, 4.849, 12.386], [5.764, 4.244, 8.579], [7.724, 3.309, 10.185], [6.329, 3.394, 15.653], [8.265, 1.59, 6.515], [4.468, 8.211, 9.358], [0.596, 6.782, 10.737], [4.29, 2.968, 10.472], [7.713, 9.948, 10.22], [0.289, 7.352, 5.479], [3.415, 0.221, 6.34], [9.786, 5.916, 11.152], [5.994, 9.424, 12.136], [9.588, 9.929, 8.343], [7.743, 4.259, 15.585], [4.094, 0.396, 12.856], [1.964, 9.976, 14.019], [7.849, 1.303, 8.093], [10.303, 8.498, 8.393], [2.657, 5.803, 8.653], [1.482, 5.799, 9.763], [7.112, 9.356, 7.711], [8.732, 4.411, 6.506], [4.313, 8.902, 7.89], [8.168, 8.371, 5.478], [0.863, 1.612, 9.524], [0.028, 0.862, 13.093], [0.042, 8.06, 9.903], [4.19, 2.051, 8.029], [7.878, 3.098, 6.013], [2.957, 4.085, 14.465], [2.849, 2.007, 14.591], [0.608, 6.446, 19.357], [9.209, 6.362, 17.259], [0.651, 4.412, 23.202], [4.221, 0.72, 19.491], [4.152, 4.412, 23.202], [0.652, 9.661, 23.203], [9.404, 2.003, 21.193], [2.529, 6.184, 17.484], [3.252, 6.137, 14.805], [7.652, 9.66, 23.202], [5.074, 6.557, 15.702], [2.636, 2.127, 19.142], [5.762, 7.31, 18.952], [4.153, 9.661, 23.202], [2.514, 7.41, 19.048], [5.903, 9.978, 21.383], [5.901, 2.005, 21.193], [9.403, 9.978, 21.382], [7.432, 8.46, 18.857], [0.799, 1.037, 19.501], [0.724, 5.023, 17.499], [2.402, 8.51, 22.773], [4.149, 7.22, 23.14], [10.265, 6.344, 14.406], [9.403, 3.261, 22.775], [9.669, 3.925, 18.116], [4.153, 5.846, 21.672], [7.654, 4.411, 23.203], [7.655, 7.219, 23.143], [4.154, 1.971, 23.15], [7.767, 4.598, 17.873], [2.402, 4.73, 21.384], [4.119, 6.096, 19.572], [7.924, 9.56, 15.953], [9.403, 4.725, 21.38], [5.903, 3.26, 22.776], [9.403, 8.51, 22.774], [7.537, 0.719, 19.596], [0.652, 7.219, 23.147], [4.154, 0.599, 21.677], [2.397, 7.256, 21.189], [4.372, 3.208, 19.04], [0.653, 1.97, 23.148], [1.931, 3.83, 18.459], [6.0, 2.034, 19.015], [0.638, 0.108, 17.672], [2.404, 2.008, 21.195], [4.047, 3.832, 12.886], [9.221, 7.36, 19.045], [2.402, 3.262, 22.777], [1.093, 4.216, 15.735], [6.918, 2.216, 12.378], [4.015, 9.967, 17.746], [5.904, 4.728, 21.385], [5.903, 7.254, 21.191], [7.973, 10.174, 17.88], [7.654, 6.034, 19.477], [0.357, 0.56, 15.727], [5.871, 5.799, 17.521], [7.654, 0.596, 21.675], [0.652, 5.848, 21.673], [2.074, 9.014, 17.886], [4.966, 4.345, 15.513], [7.653, 1.969, 23.145], [0.654, 0.598, 21.676], [7.495, 3.358, 19.405], [7.655, 5.845, 21.673], [9.406, 7.253, 21.191], [5.902, 8.511, 22.773], [2.404, 9.982, 21.386], [1.464, 4.236, 13.064], [8.703, 7.554, 15.307], [5.969, 0.352, 17.433], [9.334, 1.09, 17.724], [10.09, 4.326, 14.156], [2.675, 3.805, 11.524], [6.42, 3.055, 17.253], [4.058, 10.278, 15.514], [4.219, 8.617, 19.301], [9.256, 2.314, 19.261], [3.874, 4.794, 18.141], [1.758, 7.549, 13.936], [5.03, 2.317, 12.257], [9.832, 9.051, 18.146], [6.194, 10.43, 15.107], [6.619, 7.19, 14.776], [4.97, 8.153, 16.988], [9.49, 2.945, 12.122]]}, "notes_on_the_results": {"known_limit": "Where our DFT code holds a lanthanide's 4f shell in the core, it uses pslibrary's PAW files with an added f projector. That projector was set by agreement with VASP, so a repeat in VASP isn't wholly independent. "}, "run_times": ["melt and quench of 2 cells with the learned potential PET-MAD, 64 runs (162 atoms): 2,444 to 7,464 s each on 4 vCPUs (AMD EPYC, Intel Xeon).", "r²SCAN relaxation in our DFT code, 128 runs (162 atoms): 111 to 1,557 s each on 16 vCPUs (AMD EPYC, Intel Xeon).", "HSE06 single point in our DFT code, 4 runs (162 atoms): 434 to 1,188 s each on 16 vCPUs (AMD EPYC, Intel Xeon)."]}